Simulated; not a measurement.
{"title": "A matched pair for the selective deposition of Mo: MoCl₅, with aniline as the inhibitor, on Ir(111) and on SiO₂", "precursor": "MoCl₅ [molybdenum pentachloride]", "inhibitor": "aniline", "series": ["Selective deposition: MoCl₅ [molybdenum pentachloride], after aniline, on two surfaces. The first is each member in turn, and the second is amorphous SiO₂ with 4.1 OH per nm²"], "method": "Plane-wave PAW DFT, on periodic slabs. Learned potentials quenched any glass and proposed the poses and paths, and r²SCAN+rVV10 refined the lowest, so it gives the structures, bond lengths and charges. The other functionals' energies are single points on those structures, with hybrids only where the slab has a gap. A lower pose or path may exist, and only a few sorts of first reaction were searched. On a layer those were up to three sorts at what is left of the surface, and one attack on the inhibitor.", "known_errors": "Such calculations failed our test of whether they predict a measured selectivity. A kinetic rule, which we fixed beforehand, turned their energies into a call of growth on one surface, on the other, or with no selectivity. It was right for 22 of 50 published cases (44%), where always saying “no selectivity” is right for 25. Of the 25 selective cases it got 6 and had 3 backwards, and it called 9 of the other 25 selective. Where all the functionals agreed it was right for 19 of 38. On 24 further cases it got 11, as does that same guess. This tests the slabs, the energies and that rule together, and says nothing of any one energy's accuracy. The simpler comparisons of rates that are given here weren't tested themselves, and neither they nor the methods' agreement should be read as a forecast of whether or where a film grows. Each surface is one small, ideal patch, which is taken to stay as it is. A rate is that of the most reactive site that was found, however scarce, so a face with few such sites can seem as reactive as one with many. Steps, grain boundaries, dirt, later reactions, the precursor's decomposition in the gas and the growth of nuclei are left out, so a ratio of first steps' rates isn't a film's selectivity. This method's transition states missed our check against measurements: r²SCAN+rVV10 put 18 of 19, mostly of small molecules on silicon and metals, lower against the gas than experiments do, and was off by 0.38 eV on average (76% of their mean size, or 3.7 decades in a rate at 250 °C), and rev-vdW-DF2 by 0.30 eV (59%). A second check judged r²SCAN+rVV10's mean errors by pass marks that we fixed beforehand. Its measurements are mostly of small molecules, and its desorptions mostly of weakly bound ones, near 200 K. The 55 free-energy barriers to desorption from metals were 22% off, mostly too high, which passes, but is no better than guessing one value for all (rev-vdW-DF2 was 30% off, mostly too low, and misses). Without Au and Ag r²SCAN+rVV10's error is 32%, which would miss. The 31 on bare oxides and graphite were 18% off, which passes (rev-vdW-DF2 was 29% off, and misses). The 20 prefactors of desorption were 1.5 decades off, mostly too high, which only just passes, but is no better than guessing one value for all. The 16 free-energy barriers to a first reaction on metals were 26% off, mostly too low, which misses (rev-vdW-DF2 was 26% off, mostly too low, and misses). The 14 free-energy barriers to a layer's decomposition on metals were 51% off, mostly too high, which misses, and is no better than guessing one value for all (rev-vdW-DF2 was 50% off, and misses). The worst was four times too high, in a perfect layer that left its fragments no free site, and 3 more layers gave no value. The 10 chances that a precursor reacts at a collision were 4.2 decades off, too high in 8, which misses, and is no better than guessing one value for all (rev-vdW-DF2 was 4.0 decades off, too high in 8, and misses). About half of those references are our estimates from the dose that saturates a face, whereas the calculation is for its best site. The 12 chances that H₂ or CH₄ reacts at a collision with a metal were 1.6 decades off, too high in 12, which passes (rev-vdW-DF2 was 1.0 decades off, too high in 10, and passes). The 43 full layers' densities were 27% off, which misses. On metals the outcome was right for 42 of 43 molecules that react on heating, and 18 of 27 that leave whole, which misses. Another 5 of its slowest cases hadn't ended. No rate was checked for a precursor of Mo, Ru or Hf, on a native oxide, or for any precursor on a layer. The SiO₂ slab isn't in its lowest form. The values here count from the slab as it was prepared, unless they say otherwise.", "definitions": "Energies are electronic ones, in eV, with no zero-point term. A binding energy, a top and a reaction energy count from the surface and the molecule apart, and are negative where they lie lower. A reaction's top is its highest saddle, or what stands in for one, and its products may lie higher still. Its barrier is that top above the whole molecule's bound state, as it's given. No barrier was searched between that state and the gas or a path's start, so the desorption barrier is taken as the binding's size. A reaction's values are those of the site where its path was followed, and its product may lie lower at another. A table of the fastest reaction's rates takes each method's own fastest at each temperature. But on a layer each reaction's way in from the gas was followed too, and gives the top where it's the harder step. A star marks what is bound to the surface, and ·H a molecule or ligand that has taken up a hydrogen.", "rates": {"about": "Rates are by transition-state theory, from each named method's energies on r²SCAN+rVV10's structures, with a value for each temperature. The spread is the range of the methods' logarithms. rev-vdW-DF2 and optB88-vdW are close kin, so their agreement shows little. Gases are ideal, with their translation, rigid rotation, symmetry number and spin. Calculated vibrations are r²SCAN+rVV10's harmonic ones, of the whole molecule and of the surface's light atoms that it engages. A small imaginary one counts as real, and any under 50 cm⁻¹ is raised to that. Vibrations from the clean face are r²SCAN+rVV10's harmonic ones for the same sort of state without the inhibitor, so they leave out any entropy that crowding takes. Estimated vibrations come from a rule of ours, which turns a gas's rigid motions into soft vibrations and is fitted to calculated ones, so their prefactors are only typical ones. On 919 calculated states, most of them outside that fit, it misses the free energy's thermal part by 12% on average (about 13-fold in a rate at 280 °C), and by far more with bulky ligands, so it's shifted to match a like calculated state where there is one. Every site is taken to cover 0.2 nm², to match the calculated one, to ignore its neighbours and to trap each molecule that strikes it while it's empty. Desorption follows from that by detailed balance. “At once” marks a constant over kT/h, about 10¹³ s⁻¹, where this theory fails and no spread is given. A reaction's rate is how fast an unreacted site is converted for good, if that were its only reaction. A product can fall back until its by-product leaves, or until a further step uses it up, which is assumed to take a second. Only the time that a site spends unreacted is counted, so a rate can exceed that step's. A reaction with no barrier, whose product lies below the bound molecule, is taken straight from the gas, with no wait as that molecule, so its rate is an upper limit. An H atom that splits off an arriving molecule on a metal is assumed not to return. The rate includes the wait for a molecule, so it can't exceed the collisions, and methods that all reach that limit may still differ on the barrier. Tunnelling, other conformers and a weakly bound molecule's free gliding are left out, so the spread isn't the whole error. These are single steps on an ideal face, and not rates of growth.", "celsius": [250, 400, 550], "pressures_Pa": {"precursor": 10, "inhibitor": 100}}, "surfaces": {"Ir(111)": {"is": "bare Ir(111)", "work_function_eV": {"r²SCAN+rVV10": 5.63}}, "SiO₂": {"is": "amorphous SiO₂ with 4.1 OH per nm²", "note": "This is one patch of 1.5 nm² of one glass, whose sites differ from each other and from other patches'. It has strained small rings, and hollows about 5 Å deep.", "slab's_band_edges_from_the_vacuum_eV": {"r²SCAN+rVV10": {"highest_filled": -8.15, "lowest_empty": -1.93}, "HSE06-D3(BJ)": {"highest_filled": -9.09, "lowest_empty": -1.75}}}}, "precursor_on_the_clean_surfaces": {"Ir(111)": {"cell": "1.02 nm², 64 atoms before the gas, 3×3 k-points and 570 eV", "whole_molecule": {"held_by": "3 bonds between its Mo and the face's Ir and 4 bonds between its Cl and the face's Ir", "shortest_distances_Å": {"its Mo to the face's Ir": 2.5, "its Cl to the face's Ir": 2.39}, "its_most_stretched_bond": "Mo–Cl, by 15%", "bader_charge_of_the_bound_molecule_e": -0.53, "binding_energy_eV": {"r²SCAN+rVV10": -4.16, "rev-vdW-DF2": -3.47, "optB88-vdW": -3.37, "spread": "0.79 eV (19%)"}, "vibrations": "calculated", "desorption": {"log10_prefactor_per_second_at_400_C": 18.7, "log10_rate_constant_per_second": {"r²SCAN+rVV10": [-20.0, -11.3, -5.9], "rev-vdW-DF2": [-13.4, -6.2, -1.7], "optB88-vdW": [-12.4, -5.4, -1.1], "spread": [7.6, 5.9, 4.8]}}}, "fastest_reaction_by_r²SCAN+rVV10_at_400_C": {"equation": "MoCl₅ → MoCl₄* + Cl*", "doubts": ["Some of these results are doubtful; see the notes after them."], "sort": "scission of its Mo–Cl bond", "lengths_at_its_top_Å": {"Mo–Cl, parting": 3.0}, "bader_charge_of_the_gas's_atoms_at_its_end_e": -0.6, "barrier_eV": {"r²SCAN+rVV10": 0.14, "rev-vdW-DF2": 0.18, "optB88-vdW": 0.18, "spread": "0.04 eV (29%)"}, "top_eV": {"r²SCAN+rVV10": -4.01, "rev-vdW-DF2": -3.3, "optB88-vdW": -3.19, "spread": "0.82 eV (20%)"}, "reaction_energy_eV": {"r²SCAN+rVV10": -4.41, "rev-vdW-DF2": -3.61, "optB88-vdW": -3.5, "spread": "0.91 eV (21%)"}, "vibrations": "calculated", "log10_prefactor_per_second_at_400_C": 12.9, "notes_on_the_results": {"doubts": ["By r²SCAN+rVV10 at 400 °C its product mostly falls back, so its rate rests on the assumed further step, and would be higher if that is quicker, as when its parts move apart on the metal or one of them desorbs."]}}, "log10_rate_of_the_fastest_reaction_per_site_per_second": {"r²SCAN+rVV10": [2.9, 2.4, 2.1], "rev-vdW-DF2": [1.8, 1.5, 1.3], "optB88-vdW": [1.7, 1.5, 1.3], "spread": [1.2, 0.9, 0.8]}}, "SiO₂": {"cell": "1.45 nm², 101 atoms before the gas, 1×1 k-points and 540 eV", "whole_molecule": {"held_by": "1 bond between its Mo and the face's O and 1 hydrogen bond between its Cl and the face's H", "shortest_distances_Å": {"its Mo to the face's O": 2.28, "its Cl to the face's H": 2.11}, "bader_charge_of_the_bound_molecule_e": -0.04, "binding_energy_eV": {"r²SCAN+rVV10": -1.08, "rev-vdW-DF2": -0.9, "optB88-vdW": -1.18, "HSE06-D3(BJ)": -1.15, "spread": "0.28 eV (26%)"}, "vibrations": "calculated", "desorption": {"log10_prefactor_per_second_at_400_C": 17.6, "log10_rate_constant_per_second": {"r²SCAN+rVV10": [8.3, 10.4, 11.7], "rev-vdW-DF2": [10.0, 11.7, 12.8], "optB88-vdW": [7.4, 9.7, 11.1], "HSE06-D3(BJ)": [7.6, 9.9, 11.3], "spread": [2.6, 2.0, 1.7]}}}, "fastest_reaction_by_r²SCAN+rVV10_at_400_C": {"equation": "O–H* + MoCl₅ → O–MoCl₄* + HCl", "doubts": ["Some of these results are doubtful; see the notes after them."], "sort": "exchange of its Cl with the face's O–H", "lengths_at_its_top_Å": {"O–H, parting": 1.83, "H–Cl, forming": 1.31, "Mo–O, forming": 1.96}, "barrier_eV": {"r²SCAN+rVV10": 0.66, "rev-vdW-DF2": 0.6, "optB88-vdW": 0.56, "HSE06-D3(BJ)": 0.64, "spread": "0.10 eV (15%)"}, "top_eV": {"r²SCAN+rVV10": -0.41, "rev-vdW-DF2": -0.31, "optB88-vdW": -0.62, "HSE06-D3(BJ)": -0.51, "spread": "0.31 eV (76%)"}, "reaction_energy_with_the_by_product_in_the_gas_eV": {"r²SCAN+rVV10": -0.2, "rev-vdW-DF2": -0.15, "optB88-vdW": -0.4, "HSE06-D3(BJ)": -0.35, "spread": "0.25 eV (125%)"}, "the_same_with_the_product_settled_to_a_lower_form_which_the_rates_do_not_use_eV": {"r²SCAN+rVV10": -0.67, "rev-vdW-DF2": -0.5, "optB88-vdW": -0.65, "HSE06-D3(BJ)": -0.72, "spread": "0.22 eV (33%)"}, "desorption_barrier_of_the_by_product_eV": {"r²SCAN+rVV10": 0.34, "rev-vdW-DF2": 0.31, "optB88-vdW": 0.4, "HSE06-D3(BJ)": 0.37, "spread": "0.09 eV (26%)"}, "vibrations": "calculated", "log10_prefactor_per_second_at_400_C": 13.3, "notes_on_the_results": {"doubts": ["Another proposed path, which might be lower, came to nothing in DFT."]}}, "log10_rate_of_the_fastest_reaction_per_site_per_second": {"r²SCAN+rVV10": [3.1, 2.3, 1.8], "rev-vdW-DF2": [2.2, 1.6, 1.2], "optB88-vdW": [4.1, 3.7, 3.1], "HSE06-D3(BJ)": [3.8, 3.0, 2.4], "spread": [1.9, 2.1, 1.9]}, "other_reactions": [{"equation": "MoCl₅ → MoCl₄* + Cl*", "no_result": "DFT followed it, but its top, its product or its rate was unsound, so its values are left out. As calculated it wasn't clearly faster than those that are given, though it might be."}]}}, "inhibitor_on_the_clean_surfaces": {"Ir(111)": {"cell": "1.02 nm², 64 atoms before the gas, 3×3 k-points and 570 eV", "whole_molecule": {"held_by": "6 bonds between its C and the face's Ir and 1 bond between its N and the face's Ir", "shortest_distances_Å": {"its C to the face's Ir": 2.15, "its N to the face's Ir": 2.2}, "its_most_stretched_bond": "C–C, by 7%", "bader_charge_of_the_bound_molecule_e": -0.09, "binding_energy_eV": {"r²SCAN+rVV10": -2.91, "rev-vdW-DF2": -2.41, "optB88-vdW": -2.13, "spread": "0.78 eV (27%)"}, "vibrations": "calculated", "desorption": {"log10_prefactor_per_second_at_400_C": 20.3, "log10_rate_constant_per_second": {"r²SCAN+rVV10": [-7.2, -1.0, 2.8], "rev-vdW-DF2": [-2.3, 2.7, 5.9], "optB88-vdW": [0.3, 4.8, 7.6], "spread": [7.5, 5.8, 4.8]}}}, "fastest_reaction_by_r²SCAN+rVV10_at_400_C": {"equation": "aniline → NHPh* + H*, by N–H scission", "doubts": ["Some of these results are doubtful; see the notes after them."], "sort": "scission of its N–H bond", "lengths_at_its_top_Å": {"N–H, parting": 1.53}, "bader_charge_of_the_gas's_atoms_at_its_end_e": -0.44, "barrier_eV": {"r²SCAN+rVV10": 1.06, "rev-vdW-DF2": 0.98, "optB88-vdW": 1.0, "spread": "0.08 eV (8%)"}, "reaction_energy_eV": {"r²SCAN+rVV10": -2.31, "rev-vdW-DF2": -1.8, "optB88-vdW": -1.57, "spread": "0.74 eV (32%)"}, "vibrations": "calculated", "log10_prefactor_per_second_at_400_C": 13.4, "notes_on_the_results": {"doubts": ["By r²SCAN+rVV10 at 400 °C its H could return within a second, so its rate holds only if that H is carried off."]}}, "log10_rate_of_the_fastest_reaction_per_site_per_second": {"r²SCAN+rVV10": [4.8, 5.3, 5.3], "rev-vdW-DF2": [5.2, 5.3, 5.3], "optB88-vdW": [5.1, 5.3, 5.2], "spread": [0.4, 0.0, 0.1]}, "other_reactions": [{"equation": "aniline → C₆H₆N* + H*, by C–H scission", "doubts": ["Some of these results are doubtful; see the notes after them."], "r²SCAN+rVV10": {"reaction_energy_eV": -2.24}, "notes_on_the_results": {"doubts": ["Its reaction energy is that of a lower form of the product, to which no way was calculated."]}}]}, "SiO₂": {"cell": "1.45 nm², 101 atoms before the gas, 1×1 k-points and 540 eV", "whole_molecule": {"held_by": "1 hydrogen bond between its N and the face's H", "shortest_distances_Å": {"its N to the face's H": 1.73}, "bader_charge_of_the_bound_molecule_e": 0.11, "binding_energy_eV": {"r²SCAN+rVV10": -1.13, "rev-vdW-DF2": -1.03, "optB88-vdW": -1.3, "HSE06-D3(BJ)": -1.16, "ωB97M-V": -1.17, "spread": "0.27 eV (24%)"}, "vibrations": "calculated", "desorption": {"log10_prefactor_per_second_at_400_C": 17.1, "log10_rate_constant_per_second": {"r²SCAN+rVV10": [7.5, 9.6, 11.0], "rev-vdW-DF2": [8.5, 10.4, 11.6], "optB88-vdW": [5.8, 8.4, 9.9], "HSE06-D3(BJ)": [7.2, 9.4, 10.8], "ωB97M-V": [7.1, 9.4, 10.8], "spread": [2.7, 2.0, 1.7]}}}, "fastest_reaction_by_r²SCAN+rVV10_at_400_C": {"equation": "OH* + aniline → NHPh* + H₂O", "doubts": ["Some of these results are doubtful; see the notes after them."], "sort": "condensation of its N–H with the face's O–H group", "lengths_at_its_top_Å": {"N–H, parting": 1.34, "O–H, parting": 1.34, "Si–N, forming": 1.85, "H–O, forming": 1.18}, "barrier_eV": {"r²SCAN+rVV10": 1.66, "rev-vdW-DF2": 1.54, "optB88-vdW": 1.68, "HSE06-D3(BJ)": 1.67, "ωB97M-V": 1.8, "spread": "0.26 eV (16%)"}, "desorption_barrier_of_the_by_product_eV": {"r²SCAN+rVV10": 0.5, "rev-vdW-DF2": 0.38, "optB88-vdW": 0.46, "HSE06-D3(BJ)": 0.39, "ωB97M-V": 0.47, "spread": "0.12 eV (24%)"}, "vibrations": "calculated", "log10_prefactor_per_second_at_400_C": 11.8, "notes_on_the_results": {"doubts": ["An approximate top stands in for its transition state, so its rate is rough.", "Its top is a saddle that a separate search of ours found, and wasn't converged again here."]}}, "log10_rate_of_the_fastest_reaction_per_site_per_second": {"r²SCAN+rVV10": [-4.9, -3.9, -3.2], "rev-vdW-DF2": [-4.7, -3.7, -3.1], "optB88-vdW": [-3.6, -2.8, -2.3], "HSE06-D3(BJ)": [-4.7, -3.7, -3.1], "ωB97M-V": [-5.9, -4.7, -3.8], "spread": [2.3, 1.9, 1.5]}, "other_reactions": [{"equation": "aniline → NHPh* + H*, by N–H scission, opening one of the face's Si–O bonds", "r²SCAN+rVV10": {"reaction_energy_eV": -0.46}, "notes_on_the_results": {"doubts": ["At 400 °C its product mostly falls back."]}}]}}, "inhibitor_layers": {"Ir(111)": {"form": "a layer of whole aniline molecules (aniline → aniline*)", "doubts": ["Some of these results are doubtful; see the notes after them."], "molecules_in_the_cell": 2, "molecules_per_nm2": 1.3, "height_Å": 2.8, "bonds_to_the_face": {"N–Ir": {"for_each_molecule": 1.0, "mean_Å": 2.21}, "C–Ir": {"for_each_molecule": 6.0, "mean_Å": 2.17}}, "share_of_the_face_hidden_from_above": 0.5, "widest_opening_from_above_Å": 5.9, "widest_opening_with_one_missing_Å": 8.2, "energy_of_adding_the_first_eV": {"r²SCAN+rVV10": -2.99, "rev-vdW-DF2": -2.49, "optB88-vdW": -2.2, "spread": "0.79 eV (26%)"}, "notes_on_the_results": {"doubts": ["The layer that we call full hides 50% of the face, not counting the face's own groups, and has an opening 5.9 Å wide. One more molecule can be added, and only our criterion on its energy stops the layer there."]}}, "SiO₂": {"form": "a layer of C₆H₆N from aniline, held by N–Si bonds, in place of some of the face's OH (aniline + OH* → C₆H₆N* + H₂O)", "molecules_in_the_cell": 5, "molecules_per_nm2": 3.4, "height_Å": 3.9, "bonds_to_the_face": {"N–Si": {"mean_Å": 1.7}}, "hydrogen_bonds": {"the face's O–H to its N": {"for_each_molecule": 0.2, "mean_Å": 1.78}, "its N–H to the face's O": {"for_each_molecule": 0.2, "mean_Å": 2.17}}, "share_of_the_face_hidden_from_above": 0.81, "widest_opening_from_above_Å": 3.2, "widest_opening_with_one_missing_Å": 4.3, "energy_of_adding_the_first_eV": {"r²SCAN+rVV10": 0.11, "rev-vdW-DF2": 0.12, "optB88-vdW": -0.07, "HSE06-D3(BJ)": -0.05, "ωB97M-V": 0.0, "spread": "0.19 eV (173%)"}, "notes_on_the_results": {"doubts": ["By r²SCAN+rVV10 this form wouldn't be taken up in 100 s at 100 Pa and then stay for a second, between 100 and 300 °C, so the layer may not form.", "At 200 °C, with the inhibitor at 100 Pa and what it gives off at 0.1 Pa, this layer's free energy is about 0.4 eV a cell above that of a layer of 1 molecule, by r²SCAN+rVV10 and a lone molecule's thermal terms. So it would fill only with more of the inhibitor, or less of that gas."]}}}, "precursor_on_a_full_layer": {"Ir(111)": {"note": "These take the layer as given, though r²SCAN+rVV10 doesn't show it to stay at 400 or 550 °C.", "cell": "1.59 nm², with 128 atoms in the slab and its layer, 2×2 k-points and a cutoff of 570 eV", "not_searched": ["No further reaction was searched, since in the learned potential the precursor reacts freely with the face itself."], "whole_molecule": {"held_by": "bonding of its Mo to the face's Ir, bonding of its Cl to the face's Ir and hydrogen bonding of its Cl to an inhibitor's H", "shortest_distances_Å": {"its Cl to the face's Ir": 2.44, "its Mo to the face's Ir": 2.32}, "height_of_its_Mo_above_the_undisturbed_layer's_highest_heavy_atom_Å": 0.3, "bader_charge_of_the_bound_molecule_e": -1.0, "binding_energy_eV": {"r²SCAN+rVV10": -4.45, "rev-vdW-DF2": -3.72, "optB88-vdW": -3.83, "spread": "0.73 eV (16%)"}, "vibrations": "estimated", "desorption": {"log10_prefactor_per_second_at_400_C": 19.1, "log10_rate_constant_per_second": {"r²SCAN+rVV10": [-23.0, -13.6, -7.7], "rev-vdW-DF2": [-16.0, -8.2, -3.2], "optB88-vdW": [-17.0, -9.0, -3.9], "spread": [7.0, 5.4, 4.5]}}}, "fastest_reaction_by_r²SCAN+rVV10_at_400_C": {"equation": "MoCl₅ → its products* (Mo–Cl parted)", "doubts": ["Some of these results are doubtful; see the notes after them."], "sort": "the reaction of a pose as DFT relaxed it", "reaction_energy_eV": {"r²SCAN+rVV10": -4.67, "rev-vdW-DF2": -3.9, "optB88-vdW": -3.89, "spread": "0.78 eV (17%)"}, "vibrations": "estimated", "notes_on_the_results": {"doubts": ["No barrier was found on the path to its product, so its rate is an upper limit.", "That nothing hinders its way from the gas is the learned potential's finding alone."]}}, "log10_rate_of_the_fastest_reaction_per_site_per_second": {"r²SCAN+rVV10": [4.1, 4.1, 4.0], "rev-vdW-DF2": [4.1, 4.1, 4.0], "optB88-vdW": [4.1, 4.1, 4.0], "spread": [0.0, 0.0, 0.0]}, "other_reactions": [{"equation": "MoCl₅ → MoCl₄* + Cl*", "r²SCAN+rVV10": {"top_eV": -4.16, "reaction_energy_eV": -5.24}}]}, "SiO₂": "It wasn't calculated, since this layer isn't shown to stay at any of these temperatures, by any of the methods."}, "precursor_on_a_layer_with_one_molecule_missing": {"Ir(111)": {"note": "These take the layer as given, though r²SCAN+rVV10 doesn't show it to stay at 400 or 550 °C.", "cell": "1.59 nm², with 114 atoms in the slab and its layer, 2×2 k-points and a cutoff of 570 eV", "not_searched": ["No further reaction was searched, since in the learned potential the precursor reacts freely with the face itself."], "whole_molecule": {"held_by": "bonding of its Mo to the face's Ir, bonding of its Cl to the face's Ir and hydrogen bonding of its Cl to an inhibitor's H", "shortest_distances_Å": {"its Cl to the face's Ir": 2.41, "its Mo to the face's Ir": 2.51}, "height_of_its_Mo_above_the_undisturbed_layer's_highest_heavy_atom_Å": 0.0, "bader_charge_of_the_bound_molecule_e": -0.78, "binding_energy_eV": {"r²SCAN+rVV10": -4.37, "rev-vdW-DF2": -3.68, "optB88-vdW": -3.61, "spread": "0.76 eV (17%)"}, "vibrations": "estimated", "desorption": {"log10_prefactor_per_second_at_400_C": 19.1, "log10_rate_constant_per_second": {"r²SCAN+rVV10": [-22.3, -13.0, -7.2], "rev-vdW-DF2": [-15.6, -7.8, -2.9], "optB88-vdW": [-14.9, -7.3, -2.5], "spread": [7.4, 5.7, 4.7]}}}, "fastest_reaction_by_r²SCAN+rVV10_at_400_C": {"equation": "MoCl₅ → MoCl₄* + Cl*", "doubts": ["Some of these results are doubtful; see the notes after them."], "sort": "scission of its Mo–Cl bond", "lengths_at_its_top_Å": {"Mo–Cl, parting": 2.99}, "barrier_eV": {"r²SCAN+rVV10": 0.31, "rev-vdW-DF2": 0.33, "optB88-vdW": 0.33, "spread": "0.02 eV (6%)"}, "top_eV": {"r²SCAN+rVV10": -4.06, "rev-vdW-DF2": -3.35, "optB88-vdW": -3.28, "spread": "0.78 eV (19%)"}, "reaction_energy_eV": {"r²SCAN+rVV10": -4.36, "rev-vdW-DF2": -3.62, "optB88-vdW": -3.63, "spread": "0.74 eV (17%)"}, "vibrations": "from the clean face and estimated", "log10_prefactor_per_second_at_400_C": 13.2, "notes_on_the_results": {"doubts": ["By r²SCAN+rVV10 at 400 °C its product mostly falls back, so its rate rests on the assumed further step, and would be higher if that is quicker, as when its parts move apart on the metal or one of them desorbs."]}}, "log10_rate_of_the_fastest_reaction_per_site_per_second": {"r²SCAN+rVV10": [0.2, 0.3, 0.4], "rev-vdW-DF2": [-0.3, 0.0, 0.1], "optB88-vdW": [0.5, 0.6, 0.6], "spread": [0.8, 0.6, 0.5]}}, "SiO₂": "It wasn't calculated, since this layer isn't shown to stay at any of these temperatures, by any of the methods."}, "comparison": {"about": "These are calculated steps on ideal slabs, and no forecast of whether or where a film grows, even where the methods agree. A rule that we built on such steps called 22 of 50 published cases of selective deposition rightly (44%), where always saying “no selectivity” gets 25. What follows comes from the same states as the rates above. The precursor's uptake is how often an empty site gains it for at least a second. Where the bound molecule stays that long, every collision is assumed to count, less any that a calculated saddle before that state turns back. Otherwise it's the collisions times the chance of its likeliest reaction that leaves its central atom there. It has a range where a product can fall back or carry that atom off, or where the whole molecule, if it ignored its neighbours, would fill most sites but leaves within a second, as the further step that uses that state up takes a second or no time. Where r²SCAN+rVV10 has a by-product leave within that second, its calculated exit is the further step, and gives no range. By our own criterion the inhibitor stays where a lone molecule takes the layer's form within 100 s at 100 Pa, and then can't return to the gas within a second. A form that loses an H to a metal, or an acidic one to a bare metallic nitride's N or a metal's adsorbed O (whose hop to the metal is assumed), stays instead unless it's over 0.2 eV uphill in free energy, with that H adsorbed or gone as H₂ at 0.1 Pa, and always where we lack the H's energy. The layer is then taken to be complete, unless heat removes one of its molecules, or takes one over the top of a scission on a metal (other than a β hydrogen's), within a second, which may only thin it, and the precursor then has no rate. Nor has it where a form that wouldn't last crosses such a top, or loses one of two fragments other than H, sooner than it returns to the gas. Otherwise, where no form stays the surface is taken to be clean, though a few molecules may still break there, and where only another form does, whose layer wasn't calculated, the precursor has no rate. A layer is full by our own cut-off on what a further molecule gains, and a missing molecule's site is as it was before the inhibitor came. Further bonds, cross-links and reactions of a molecule's leftover ligands are left out, and only a few sorts of loss were searched. A form that has given off a by-product is assumed not to return, though on a hydroxylated oxide it might, by taking a neighbouring OH's proton.", "the_inhibitor's_fate": {"Ir(111)": {"r²SCAN+rVV10": ["stays", "is thinned by heat", "stays in another form"], "rev-vdW-DF2": ["is thinned by heat", "stays in another form", "stays in another form"], "optB88-vdW": ["stays in another form", "stays in another form", "stays in another form"]}, "SiO₂": {"r²SCAN+rVV10": ["reacts too slowly to stay", "reacts too slowly to stay", "reacts too slowly to stay"], "rev-vdW-DF2": ["reacts too slowly to stay", "reacts too slowly to stay", "reacts too slowly to stay"], "optB88-vdW": ["reacts too slowly to stay", "reacts too slowly to stay", "reacts too slowly to stay"], "HSE06-D3(BJ)": ["reacts too slowly to stay", "reacts too slowly to stay", "reacts too slowly to stay"], "ωB97M-V": ["reacts too slowly to stay", "reacts too slowly to stay", "reacts too slowly to stay"]}}, "log10_of_the_precursor's_uptake_on_Ir(111)_over_that_on_SiO₂": {"without the inhibitor": {"r²SCAN+rVV10": [1.0, 1.8, 2.2], "rev-vdW-DF2": [2.0, 2.5, 2.8], "optB88-vdW": [0.0, 0.4, 1.0], "spread": [2.0, 2.1, 1.8]}}, "at_400_C": {"the inhibitor": "By r²SCAN+rVV10, on Ir(111) the inhibitor is thinned by heat, and on SiO₂ it reacts too slowly to stay. On Ir(111) the full layer's last molecule desorbs in about 10^-3 s. On Ir(111) a lone molecule also reacts with the face, which this layer of whole molecules leaves out. On SiO₂ the inhibitor would react in about 10^3.9 s, so a longer dose or a slightly lower barrier would leave some of it. On SiO₂ the inhibitor's own barrier is rough, as its top is no saddle. By rev-vdW-DF2 and optB88-vdW, on Ir(111) it stays in another form.", "without the inhibitor": "By r²SCAN+rVV10, on Ir(111) the precursor binds by 4.2 eV and stays, and is assumed to be taken up at every collision, which is an upper limit, as any barrier on its way in is left out. On SiO₂ the precursor is taken up by reacting (O–H* + MoCl₅ → O–MoCl₄* + HCl), at about 10^2 s⁻¹. On SiO₂ that reaction may have an easier way than the one that is given, so the rate may be too low. Its calculated uptake is at least tenfold faster on Ir(111) by r²SCAN+rVV10 and rev-vdW-DF2, but within tenfold on the two by optB88-vdW. It's over 1 s⁻¹ on both by all 3 methods."}}, "run_times": {"about": "Measured hours of all the calculations that this pair draws on, most of which other records share. A card is a GPU.", "programs": ["dft", "dft", "PET-MAD-S 1.6.0", "simple-dftd3 1.7"], "r²SCAN+rVV10": {"core_hours": 1136.55}, "rev-vdW-DF2": {"core_hours": 137.04}, "optB88-vdW": {"core_hours": 116.23}, "HSE06-D3(BJ)": {"core_hours": 4.04, "card_hours": 0.14}, "ωB97M-V": {"core_hours": 6.77, "card_hours": 0.16}, "searches, and other runs": {"core_hours": 238.9, "card_hours": 0.19}}}